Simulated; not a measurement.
{"material": "amorphous Y₂Zr₂O₇ on monolayer WSe₂", "family": "amorphous insulators on monolayer channels", "design": {"channel": "WSe2", "host": "Zr", "guest": "Y", "share": 0.5, "nitrogen": 0}, "what": "one cell of amorphous Y₂Zr₂O₇", "formula": "Y18Zr18O63", "method": "Quenched from the melt with the learned potential PET-MAD, which also gave the vibrations, and relaxed with its cell in r²SCAN (our DFT code). The gap with vibrations is from one snapshot, so its difference from the gap at rest is noisy. A gap is at Γ. It passes over one filled level for every 20 anions, and up to as many empty ones that are spread over fewer than ten atoms. The optical permittivity is from r²SCAN in VASP.", "check_against_measurements": {"summary": "This method failed its check, against 20 barriers for holes by photoemission on MoS₂ and WS₂ of one or more layers. A change of insulator was 1.31 eV off (root mean square), where 0.5 was allowed and predicting no change gives 1.28. The values were 1.0 eV off, and the worst, one each of TiO₂ and ZnO, 2.5 eV. Three changes of channel on silica were 0.95 eV off, against 0.57. Six conduction edges by internal photoemission were from 0.4 eV too low to 1.4 eV too high. These figures are from before hydrogen was tethered to the anions in the melt. The channel's gap, which the barrier for electrons subtracts, is unchecked, as are the density, the permittivity and the bonds.", "properties": {}}, "caveats": ["By our own rule, a cell is partly crystallised if its cations' strongest Bragg peak is over half a perfect crystal's. Glassy ones have 0.15 to 0.4 of it, and some lie between.", "The hybrid's gaps of these glasses can miss those of real films by about 2 eV either way. Silica's is 9.9 eV against a measured 8.9 (Afanas'ev and Stesmans, 2000)."], "quench_ps": 14.1, "partly_crystallised": false, "density_g_cm3": 5.108, "optical_permittivity_zz": 4.08, "gap_ev": {"r2scan": 4.337, "hse06": 5.408, "dielectric_dependent_pbe0": 6.123, "dielectric_dependent_pbe0_with_vibrations": 5.71}, "cations": {"Y": {"anions_around": 7.0, "median_bond_angstrom": 2.311}, "Zr": {"anions_around": 6.278, "median_bond_angstrom": 2.109}}, "largest_force_left_ev_angstrom": 0.223, "structure_from_learned_potential": {"lattice_angstrom": [[11.154, 0.0, 0.0], [0.0, 11.154, 0.0], [0.0, 0.0, 11.154]], "sites_fractional": [["O", 0.6472, 0.7678, 0.0764], ["Y", 0.3385, 0.92, 0.1872], ["Y", 0.6367, 0.7881, 0.4663], ["Y", 0.0986, 0.1646, 0.1037], ["O", 0.343, 0.7133, 0.1906], ["O", 0.5945, 0.6643, 0.636], ["O", 0.2288, 0.2968, 0.4883], ["Y", 0.9008, 0.1784, 0.7053], ["Y", 0.262, 0.3714, 0.9249], ["Zr", 0.1887, 0.7312, 0.6762], ["O", 0.237, 0.0698, 0.5516], ["O", 0.8946, 0.5572, 0.8515], ["Y", 0.4169, 0.5198, 0.1968], ["Zr", 0.9263, 0.3917, 0.9213], ["O", 0.4562, 0.3878, 0.3532], ["O", 0.0376, 0.0328, 0.8256], ["O", 0.3614, 0.1339, 0.2499], ["O", 0.6598, 0.4897, 0.8153], ["Zr", 0.6127, 0.3106, 0.7806], ["O", 0.6978, 0.9225, 0.2944], ["Zr", 0.5331, 0.5364, 0.9403], ["Y", 0.1125, 0.4099, 0.6146], ["O", 0.4901, 0.3271, 0.6464], ["O", 0.4718, 0.3647, 0.9012], ["O", 0.3606, 0.5367, 0.004], ["Zr", 0.8983, 0.971, 0.929], ["O", 0.5092, 0.8893, 0.5837], ["Zr", 0.3448, 0.2147, 0.6264], ["O", 0.9434, 0.0394, 0.553], ["Y", 0.559, 0.0706, 0.2977], ["O", 0.3355, 0.7462, 0.5383], ["O", 0.9276, 0.8412, 0.0718], ["Zr", 0.8834, 0.8847, 0.6571], ["O", 0.0077, 0.3342, 0.7732], ["O", 0.2562, 0.1766, 0.9691], ["O", 0.8821, 0.8078, 0.8305], ["O", 0.1226, 0.2644, 0.2696], ["Y", 0.446, 0.1925, 0.0489], ["O", 0.7935, 0.2794, 0.8624], ["O", 0.8667, 0.6161, 0.1158], ["O", 0.3586, 0.8893, 0.9711], ["O", 0.4739, 0.1303, 0.4972], ["Zr", 0.3482, 0.9336, 0.5003], ["O", 0.703, 0.2119, 0.649], ["O", 0.4603, 0.9057, 0.3562], ["O", 0.9824, 0.0534, 0.3006], ["Y", 0.073, 0.5012, 0.1968], ["O", 0.1169, 0.7525, 0.8501], ["O", 0.7169, 0.386, 0.3407], ["Y", 0.2788, 0.7071, 0.967], ["O", 0.16, 0.9758, 0.1101], ["O", 0.7051, 0.6557, 0.3064], ["Zr", 0.5611, 0.8879, 0.9801], ["O", 0.6177, 0.2087, 0.1501], ["O", 0.728, 0.9963, 0.0031], ["O", 0.3439, 0.3442, 0.1304], ["O", 0.5959, 0.1695, 0.8994], ["O", 0.5014, 0.7075, 0.8982], ["O", 0.396, 0.1008, 0.7511], ["Y", 0.2431, 0.0093, 0.8513], ["O", 0.9193, 0.133, 0.0262], ["O", 0.9188, 0.5145, 0.5845], ["O", 0.8096, 0.7249, 0.5836], ["O", 0.3208, 0.6437, 0.7696], ["O", 0.7186, 0.1516, 0.3957], ["Zr", 0.8514, 0.3939, 0.4628], ["Zr", 0.7748, 0.7794, 0.1949], ["Zr", 0.7374, 0.1838, 0.0238], ["Zr", 0.8303, 0.0137, 0.3984], ["O", 0.5022, 0.0024, 0.1098], ["Y", 0.5861, 0.3019, 0.4754], ["Zr", 0.7551, 0.49, 0.2], ["O", 0.7365, 0.9369, 0.5467], ["Y", 0.0928, 0.1419, 0.4412], ["O", 0.5707, 0.8956, 0.802], ["Y", 0.2541, 0.6769, 0.3742], ["O", 0.9236, 0.4936, 0.3335], ["Y", 0.055, 0.8744, 0.2408], ["O", 0.5969, 0.5098, 0.1054], ["O", 0.0795, 0.682, 0.298], ["Y", 0.6026, 0.0382, 0.6765], ["O", 0.9735, 0.2775, 0.5282], ["O", 0.1088, 0.6226, 0.0433], ["O", 0.2954, 0.8789, 0.7066], ["O", 0.8934, 0.8286, 0.3516], ["O", 0.7073, 0.4403, 0.5734], ["O", 0.2489, 0.3338, 0.732], ["Zr", 0.4632, 0.7625, 0.7177], ["O", 0.8211, 0.3658, 0.0823], ["O", 0.805, 0.0172, 0.7685], ["O", 0.0369, 0.8073, 0.5978], ["Zr", 0.7578, 0.5748, 0.6783], ["Zr", 0.9684, 0.6924, 0.9548], ["Y", 0.9674, 0.6702, 0.462], ["O", 0.1463, 0.5966, 0.5472], ["O", 0.2201, 0.8878, 0.3609], ["O", 0.0779, 0.3695, 0.0238], ["O", 0.2433, 0.493, 0.2927], ["Zr", 0.3028, 0.2987, 0.3089]]}, "structure_after_r2scan": {"lattice_angstrom": [[11.455, 0.587, 0.203], [0.587, 11.59, -0.209], [0.203, -0.209, 10.443]], "sites_fractional": [["O", 0.6789, 0.7264, 0.071], ["Y", 0.3136, 0.9528, 0.1511], ["Y", 0.6657, 0.8002, 0.4862], ["Y", 0.0425, 0.1613, 0.1176], ["O", 0.2394, 0.7824, 0.1531], ["O", 0.6107, 0.691, 0.6531], ["O", 0.2334, 0.2782, 0.4894], ["Y", 0.9062, 0.176, 0.7282], ["Y", 0.1885, 0.347, 0.9344], ["Zr", 0.2066, 0.7121, 0.6465], ["O", 0.2438, 0.0704, 0.5836], ["O", 0.9092, 0.57, 0.8381], ["Y", 0.4731, 0.4061, 0.1556], ["Zr", 0.8954, 0.4217, 0.9455], ["O", 0.4503, 0.3309, 0.344], ["O", 0.0225, 0.0124, 0.7975], ["O", 0.3519, 0.1323, 0.2189], ["O", 0.6904, 0.5385, 0.8595], ["Zr", 0.6268, 0.3648, 0.7762], ["O", 0.6865, 0.9148, 0.3067], ["Zr", 0.5749, 0.5947, 0.0095], ["Y", 0.1057, 0.4002, 0.626], ["O", 0.4978, 0.318, 0.6638], ["O", 0.5553, 0.4117, 0.9586], ["O", 0.4023, 0.5881, 0.0867], ["Zr", 0.9191, 0.9596, 0.957], ["O", 0.494, 0.8797, 0.5612], ["Zr", 0.3553, 0.2089, 0.6278], ["O", 0.9412, 0.0438, 0.5504], ["Y", 0.5391, 0.0647, 0.2844], ["O", 0.2918, 0.7447, 0.4623], ["O", 0.9469, 0.797, 0.0861], ["Zr", 0.9004, 0.8994, 0.6657], ["O", 0.0151, 0.3391, 0.8082], ["O", 0.2095, 0.1537, 0.9718], ["O", 0.9045, 0.8139, 0.8395], ["O", 0.1137, 0.2553, 0.2781], ["Y", 0.4262, 0.1606, 0.9879], ["O", 0.7893, 0.3098, 0.8557], ["O", 0.894, 0.56, 0.0991], ["O", 0.3163, 0.893, 0.9364], ["O", 0.493, 0.1296, 0.5057], ["Zr", 0.328, 0.9159, 0.4795], ["O", 0.7369, 0.2358, 0.6194], ["O", 0.4292, 0.915, 0.3157], ["O", 0.9665, 0.0686, 0.2928], ["Y", 0.0653, 0.4849, 0.202], ["O", 0.135, 0.7239, 0.8361], ["O", 0.7219, 0.3888, 0.369], ["Y", 0.2949, 0.7048, 0.9563], ["O", 0.0694, 0.9745, 0.0605], ["O", 0.7579, 0.6717, 0.3279], ["Zr", 0.6093, 0.8755, 0.9793], ["O", 0.5708, 0.2123, 0.1271], ["O", 0.7547, 0.9355, 0.0525], ["O", 0.3328, 0.3227, 0.0687], ["O", 0.6052, 0.1938, 0.8678], ["O", 0.5027, 0.7381, 0.9228], ["O", 0.3984, 0.1108, 0.7773], ["Y", 0.2184, 0.0113, 0.8152], ["O", 0.8742, 0.135, 0.0195], ["O", 0.912, 0.5155, 0.595], ["O", 0.8266, 0.7422, 0.6009], ["O", 0.358, 0.6596, 0.7454], ["O", 0.6995, 0.1429, 0.3564], ["Zr", 0.8432, 0.383, 0.5047], ["Zr", 0.791, 0.7956, 0.1963], ["Zr", 0.7145, 0.2262, 0.0173], ["Zr", 0.8252, 0.0226, 0.397], ["O", 0.4988, 0.9891, 0.0749], ["Y", 0.5931, 0.2877, 0.4702], ["Zr", 0.7716, 0.5036, 0.2392], ["O", 0.7425, 0.9549, 0.5597], ["Y", 0.0954, 0.1253, 0.4439], ["O", 0.5836, 0.9124, 0.8003], ["Y", 0.2809, 0.6451, 0.2826], ["O", 0.925, 0.4712, 0.3522], ["Y", 0.0655, 0.866, 0.2396], ["O", 0.6037, 0.537, 0.1898], ["O", 0.0867, 0.6639, 0.2923], ["Y", 0.618, 0.0685, 0.6951], ["O", 0.9818, 0.273, 0.5531], ["O", 0.1293, 0.5492, 0.0016], ["O", 0.294, 0.8656, 0.675], ["O", 0.9013, 0.847, 0.3493], ["O", 0.7027, 0.458, 0.6239], ["O", 0.2521, 0.3339, 0.7384], ["Zr", 0.4652, 0.7925, 0.7282], ["O", 0.7776, 0.371, 0.0938], ["O", 0.8019, 0.0287, 0.7904], ["O", 0.051, 0.8034, 0.5878], ["Zr", 0.7686, 0.6025, 0.7031], ["Zr", 0.0, 0.6732, 0.9419], ["Y", 0.9764, 0.6603, 0.4705], ["O", 0.1405, 0.5727, 0.5648], ["O", 0.1943, 0.967, 0.3444], ["O", 0.0228, 0.3467, 0.0579], ["O", 0.2508, 0.4628, 0.2663], ["Zr", 0.2836, 0.2876, 0.2997]]}, "run_times": ["r²SCAN and HSE06 on the channel in our DFT code, 2 runs (3 to 12 atoms): 24 to 45 s each on 16 vCPUs (AMD EPYC, Intel Xeon).", "melt, quench and vibrations of the glass with PET-MAD, 6 runs (99 atoms): 1,968 to 2,516 s each on 4 vCPUs (AMD EPYC).", "r²SCAN relaxation of the glass in our DFT code, 6 runs (99 atoms): 97 to 996 s each on 16 vCPUs (AMD EPYC, Intel Xeon).", "levels of the glass in our DFT code, once with HSE06 and twice with dielectric-dependent PBE0, 6 runs (99 atoms): 216 to 471 s each on 16 vCPUs (AMD EPYC, Intel Xeon).", "melt and quench of the film with PET-MAD, 16 runs (133 atoms): 1,495 to 4,224 s each on 4 vCPUs (AMD EPYC).", "relaxation of the sheet on the film with PET-MAD and D3, 16 runs (169 atoms): 485 to 996 s each on 4 vCPUs (AMD EPYC).", "r²SCAN+rVV10 relaxation of the stack in our DFT code, 16 runs (169 atoms): 69 to 184 s each on 16 vCPUs (AMD EPYC, Intel Xeon)."]}